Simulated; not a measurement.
{"formula": "SrNi2Al5", "space_group": "Immm", "property": "Bader charges", "method": {"name": "r²SCAN, with Bader's analysis of the density", "program": "our DFT code", "known_error": "In our tests on over 100 crystals, our DFT code's and VASP's mean charges of an element differed by 0.01 e in the median, and by about 0.3 e at most, in perchlorates, where our DFT code's match a calculation with all the electrons."}, "notes": ["Sites are numbered by element in the order of the structure's list, and are given only where an element's atoms differ by 0.05 e or more.", "A Bader charge is not an oxidation state: in a salt it's usually smaller, and in an alloy it also counts how the atoms share the space.", "Our own script averages the atoms' charges, and gives any maximum of the density on a bond between two like atoms of a non-metal or metalloid to those atoms.", "Electrons between the atoms, as in an electride, count as an atom's unless the density has a maximum there."], "values": {"mean_charges_e": {"Sr": 1.33, "Ni": -3.54, "Al": 1.15}, "charges_of_unlike_sites_e": {"Al1": 1.33, "Al2": 1.11}, "mean_basin_volumes_Å3": {"Sr": 18.7, "Ni": 29.9, "Al": 12.1}}, "structure": {"cell": {"a": 4.002, "b": 7.067, "c": 9.82}, "sites": [["Sr", "2a", 0, 0, 0], ["Ni", "4j", 0.5, 0, 0.2686], ["Al", "2d", 0.5, 0, 0.5], ["Al", "8l", 0, 0.1884, 0.3356]], "relaxed_in": "r²SCAN", "starting_structure": "a calculated one, made by putting other elements into a structure from the Materials Project or the Crystallography Open Database and relaxing it with the learned potential PET-OMat"}, "ground_state": {"method": "r²SCAN", "program": "our DFT code", "energy_above_hull_meV_per_atom": 2, "magnetic_order": "none"}, "run_times": {"this_property": ["Our DFT code, r²SCAN single point with Bader charges (8 atoms, 640 k-points): 27 s on 4 vCPUs (AMD EPYC)."]}}